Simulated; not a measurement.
{"material": "amorphous SiO₂/largely crystalline HfO₂ with an oxide layer of 75% Nb and 25% Sn", "family": "dipole layers between amorphous silica and largely crystalline hafnia", "design": {"dopant": "Nb", "codopant": "Sn", "share": 25}, "added_cations_1e14_per_cm2": {"Nb": 5.44, "Sn": 1.81}, "method": "Learned potentials made this structure. NEP89 quenched the two films, and PET-MAD relaxed them, and then, with every mass set to 25 u, melted the middle of the stack at 5000 K, held it at 3200 K for 4.5 ps, cooled it to 1400 K in 9 ps and then to 100 K, and relaxed it. r²SCAN at 500 eV (PAW, Γ point, dipole correction) then relaxed it for up to 12 steps, towards 0.12 eV/Å. Atoms tagged 0 stayed where the potentials put them, and those tagged 2 moved as one body. The undoped stacks' and crystalline oxides' values were calculated beforehand in the DFT code, with the same PAW files. A threshold shift is the vacuum step of a blank, which is the same stack with a layer of HfO₂, less this stack's.", "check_against_measurements": "This method missed its check: for six elements, differences between mean shifts were 0.32 V off, where 0.25 was allowed and predicting no change gives 0.44. That supports a large change's direction, and not its size. The other quantities are unchecked. No measured shift was compared for Nb. No measured shift was compared for Sn.", "limits": "There is no silicon channel, gate metal or fixed charge, and the layer was put at the interface by hand. The potentials have no explicit long-range electrostatics. PET-MAD's energies favour large dipoles more than r²SCAN's do, so it probably exaggerates differences between layers. The slab's free faces can set its gap. The melt's height is fixed by an assumed volume for each oxide, which the added thickness mostly repeats.", "note": "This is one small glass. Its step scatters from glass to glass by 0.6 to 1.2 V, depending on the layer, so only the mean of many is a prediction. A state's shares are as the DFT code divides it among the atoms, and another division would give other shares.", "zero_of_the_shifts": "The blank only adds HfO₂ to HfO₂, which should shift nothing, yet its vacuum step lies 0.26 ± 0.05 V from that of the stack with no layer, for an unknown cause. So the zero of these shifts is unsure by about that much, and those from the blank were mostly more negative than the measured ones. This layer's mean shift is negative from the blank and positive from the stack with no layer, so the calculation doesn't show which way it moves a threshold.", "threshold_shift_of_all_cells_V": {"mean": -0.261, "standard_error": 0.077, "cells": 123, "mean_from_the_stack_with_no_layer": 0.012}, "r2SCAN": {"vacuum_step_hafnia_less_silica_eV": -1.044, "slab_gap_eV": 3.109, "highest_filled_state_shares": {"O": 0.95, "Si": 0.0, "Hf": 0.05, "Nb": 0.0, "Sn": 0.0}, "lowest_empty_state_shares": {"O": 0.36, "Si": 0.0, "Hf": 0.05, "Nb": 0.54, "Sn": 0.05}, "threshold_shift_V": -0.307, "largest_force_left_eV_per_angstrom": 0.078, "dopants": {"Nb": {"effective_coordination_number": 4.39, "oxygen_bond_angstrom": 1.902, "share_of_its_oxygens_on_Si": 0.21, "share_of_its_oxygens_on_Hf": 0.62}, "Sn": {"effective_coordination_number": 5.29, "oxygen_bond_angstrom": 2.072, "share_of_its_oxygens_on_Si": 0.09, "share_of_its_oxygens_on_Hf": 1.0}}, "Si_O_Si_bridges": 44, "oxygens_on_one_Si": 8, "O_O_bonds": 0}, "structure_from_the_learned_potentials": {"cell_angstrom": [10.5, 10.5, 29.0], "elements": "O O O O Si O O Si O Si O Si O O O O O Si Si O O Si Si Si O Si O O O Si O O O Si Si O O O Si O Si O O Si O Si O O Si O O O O O Si O O O O O O Si O Si Si O O O Si O O Si O O Hf O O O O O Hf O Hf Hf O O O Hf Hf O Hf Hf O O Hf Hf O O O O O O O O O Hf O O Hf Hf O O O O O O O Hf O O O Hf Hf Hf O Hf Hf O O O Hf O O O Hf O O O Hf O Hf O Hf O Nb O O Nb O O Sn O O O Sn Nb O O O O O O O Nb O O Nb O O Nb O", "tags": "111010101100111010101010011111110101000001110000000000011001110011110001112212122212112122222111111122121221212212112121112111222212211221112122111111111111111111111111111", "positions_angstrom": [[2.488, 5.738, 11.209], [7.844, 8.292, 9.512], [9.492, 2.305, 12.224], [5.884, 2.443, 5.291], [2.782, 2.759, 14.172], [0.564, 1.267, 5.206], [7.014, 1.823, 11.681], [8.22, 1.629, 8.091], [8.685, 5.963, 9.164], [3.757, 5.353, 10.261], [4.979, 0.571, 7.056], [3.121, 4.092, 7.473], [9.535, 7.824, 14.301], [0.578, 9.412, 9.4], [4.106, 1.931, 14.624], [8.508, 2.124, 5.051], [8.983, 10.462, 10.363], [9.2, 8.319, 5.668], [1.506, 8.286, 8.787], [8.0, 7.351, 5.062], [5.585, 1.034, 9.526], [5.835, 0.018, 8.309], [8.001, 9.251, 10.814], [1.862, 1.843, 8.568], [3.276, 1.653, 5.422], [4.386, 7.821, 8.844], [8.516, 2.213, 9.548], [3.193, 4.963, 8.807], [10.251, 5.442, 11.203], [1.03, 6.403, 10.963], [7.997, 4.133, 11.038], [0.994, 6.885, 9.416], [7.012, 6.582, 7.339], [8.683, 5.535, 10.729], [3.934, 6.487, 5.96], [3.022, 8.56, 9.298], [9.583, 1.3, 7.287], [5.411, 6.386, 5.266], [4.66, 1.943, 6.24], [0.157, 7.94, 5.018], [6.974, 6.236, 5.738], [0.568, 10.374, 11.888], [2.965, 2.155, 9.777], [8.33, 2.575, 11.115], [1.915, 0.639, 7.476], [9.534, 1.0, 5.684], [1.792, 3.168, 7.605], [2.84, 7.321, 5.101], [8.152, 7.243, 8.299], [7.395, 0.229, 7.903], [2.162, 9.77, 5.215], [4.149, 7.168, 7.402], [7.429, 4.682, 5.419], [3.195, 5.057, 6.185], [1.643, 8.293, 5.598], [2.721, 2.928, 12.553], [4.717, 6.656, 9.961], [9.048, 9.944, 5.417], [7.467, 2.858, 7.333], [8.699, 8.743, 12.194], [4.531, 1.342, 11.772], [5.911, 0.823, 11.093], [4.41, 3.12, 7.33], [1.981, 0.748, 5.831], [3.627, 2.595, 11.215], [0.628, 1.46, 9.594], [5.483, 8.988, 8.64], [4.417, 4.013, 10.916], [7.337, 3.072, 5.724], [9.196, 7.953, 7.271], [1.437, 8.235, 7.195], [0.104, 0.117, 10.34], [7.647, 6.404, 16.917], [7.38, 3.547, 20.278], [2.189, 0.522, 23.553], [0.436, 6.921, 23.978], [1.069, 5.762, 16.232], [2.192, 9.769, 21.969], [1.996, 6.68, 18.825], [5.69, 9.776, 21.966], [9.188, 0.524, 23.552], [5.689, 7.25, 22.167], [5.55, 9.847, 19.852], [5.689, 0.526, 23.55], [5.576, 2.901, 18.325], [3.998, 8.355, 20.268], [5.689, 2.0, 22.16], [9.647, 1.978, 14.164], [7.44, 8.363, 22.449], [7.44, 4.481, 23.923], [5.688, 5.776, 23.554], [0.44, 3.109, 22.451], [3.94, 4.48, 23.926], [9.348, 6.272, 19.095], [4.184, 7.111, 18.348], [7.417, 1.875, 18.11], [6.048, 10.27, 14.246], [6.162, 0.955, 16.665], [9.796, 10.471, 14.45], [0.23, 4.406, 18.109], [0.439, 4.479, 23.923], [9.19, 7.244, 22.157], [8.87, 0.957, 16.797], [7.442, 6.923, 23.976], [9.186, 1.826, 19.28], [7.44, 3.113, 22.449], [2.189, 7.242, 22.163], [8.927, 9.254, 18.363], [3.938, 8.361, 22.453], [9.372, 3.887, 19.591], [7.439, 9.731, 23.924], [0.438, 9.728, 23.92], [3.674, 0.484, 19.741], [2.189, 1.992, 22.162], [6.0, 6.268, 19.304], [3.879, 3.262, 20.366], [3.937, 6.922, 23.982], [2.324, 2.192, 19.611], [9.19, 1.995, 22.162], [7.738, 9.056, 16.056], [0.993, 0.569, 19.564], [1.006, 3.806, 16.342], [3.938, 3.112, 22.451], [5.552, 4.336, 19.803], [7.655, 2.195, 14.453], [9.491, 10.358, 19.913], [2.188, 5.772, 23.555], [5.688, 4.528, 21.968], [3.938, 1.672, 23.977], [3.94, 9.73, 23.927], [2.205, 9.431, 19.828], [7.438, 1.673, 23.975], [9.186, 9.772, 21.966], [2.938, 4.014, 15.294], [5.659, 8.758, 15.822], [9.19, 4.522, 21.965], [0.439, 1.67, 23.981], [2.517, 2.806, 17.664], [7.782, 4.657, 16.018], [0.643, 3.165, 20.348], [9.189, 5.775, 23.549], [2.823, 8.84, 17.987], [0.44, 8.358, 22.448], [2.191, 4.521, 21.97], [9.363, 9.743, 16.375], [9.664, 3.585, 15.521], [1.58, 8.845, 14.38], [0.161, 8.949, 13.179], [5.813, 8.687, 18.112], [7.304, 8.561, 20.335], [7.636, 7.415, 18.689], [3.898, 9.811, 15.742], [1.25, 2.356, 14.624], [5.953, 3.801, 15.791], [4.287, 3.651, 16.887], [2.17, 9.306, 16.202], [0.363, 8.748, 20.327], [6.342, 7.64, 14.215], [7.768, 6.506, 11.658], [0.302, 8.207, 16.937], [1.099, 0.181, 16.512], [7.009, 0.611, 19.593], [6.508, 9.814, 11.214], [0.469, 6.486, 17.896], [4.111, 5.078, 18.248], [8.177, 3.747, 17.813], [7.927, 7.125, 13.463], [4.479, 7.244, 16.427], [8.126, 5.442, 14.186], [5.993, 1.426, 14.895], [0.849, 7.633, 12.003]]}, "structure_after_r2SCAN": {"cell_angstrom": [10.5, 10.5, 29.0], "elements": "O O O O Si O O Si O Si O Si O O O O O Si Si O O Si Si Si O Si O O O Si O O O Si Si O O O Si O Si O O Si O Si O O Si O O O O O Si O O O O O O Si O Si Si O O O Si O O Si O O Hf O O O O O Hf O Hf Hf O O O Hf Hf O Hf Hf O O Hf Hf O O O O O O O O O Hf O O Hf Hf O O O O O O O Hf O O O Hf Hf Hf O Hf Hf O O O Hf O O O Hf O O O Hf O Hf O Hf O Nb O O Nb O O Sn O O O Sn Nb O O O O O O O Nb O O Nb O O Nb O", "tags": "111010101100111010101010011111110101000001110000000000011001110011110001112212122212112122222111111122121221212212112121112111222212211221112122111111111111111111111111111", "positions_angstrom": [[2.5, 5.692, 11.181], [7.834, 8.308, 9.476], [9.512, 2.328, 12.162], [5.884, 2.443, 5.291], [2.751, 2.854, 14.015], [0.564, 1.267, 5.206], [7.018, 1.839, 11.669], [8.22, 1.629, 8.091], [8.703, 5.959, 9.134], [3.784, 5.342, 10.24], [4.979, 0.571, 7.056], [3.121, 4.092, 7.473], [9.579, 7.947, 14.271], [0.545, 9.4, 9.336], [4.076, 2.088, 14.581], [8.508, 2.124, 5.051], [8.986, 10.497, 10.294], [9.2, 8.319, 5.668], [1.496, 8.263, 8.779], [8.0, 7.351, 5.062], [5.604, 1.049, 9.52], [5.835, 0.018, 8.309], [8.02, 9.279, 10.752], [1.862, 1.843, 8.568], [3.276, 1.653, 5.422], [4.375, 7.818, 8.847], [8.51, 2.248, 9.533], [3.191, 4.966, 8.798], [10.275, 5.342, 11.129], [1.035, 6.328, 10.894], [7.95, 4.164, 11.033], [0.996, 6.838, 9.358], [7.012, 6.582, 7.339], [8.702, 5.527, 10.696], [3.934, 6.487, 5.96], [3.003, 8.534, 9.319], [9.583, 1.3, 7.287], [5.411, 6.386, 5.266], [4.66, 1.943, 6.24], [0.157, 7.94, 5.018], [6.974, 6.236, 5.738], [0.646, 10.379, 11.769], [3.003, 2.107, 9.727], [8.322, 2.611, 11.095], [1.915, 0.639, 7.476], [9.534, 1.0, 5.684], [1.792, 3.168, 7.605], [2.84, 7.321, 5.101], [8.152, 7.243, 8.299], [7.395, 0.229, 7.903], [2.162, 9.77, 5.215], [4.149, 7.168, 7.402], [7.429, 4.682, 5.419], [3.195, 5.057, 6.185], [1.643, 8.293, 5.598], [2.698, 2.936, 12.404], [4.733, 6.651, 9.952], [9.048, 9.944, 5.417], [7.467, 2.858, 7.333], [8.75, 8.805, 12.124], [4.551, 1.349, 11.758], [5.932, 0.819, 11.085], [4.41, 3.12, 7.33], [1.981, 0.748, 5.831], [3.665, 2.583, 11.136], [0.619, 1.491, 9.566], [5.459, 8.998, 8.651], [4.47, 3.992, 10.849], [7.337, 3.072, 5.724], [9.196, 7.953, 7.271], [1.437, 8.235, 7.195], [0.105, 0.126, 10.26], [7.611, 6.446, 16.599], [7.38, 3.539, 19.928], [2.196, 0.54, 23.194], [0.444, 6.938, 23.619], [1.071, 5.924, 16.006], [2.2, 9.786, 21.61], [2.062, 6.765, 18.578], [5.697, 9.794, 21.607], [9.196, 0.541, 23.192], [5.697, 7.266, 21.808], [5.536, 9.902, 19.517], [5.696, 0.543, 23.191], [5.6, 2.893, 17.962], [4.03, 8.388, 19.926], [5.696, 2.017, 21.801], [9.669, 2.011, 14.104], [7.448, 8.38, 22.09], [7.447, 4.498, 23.564], [5.696, 5.793, 23.196], [0.448, 3.126, 22.092], [3.948, 4.497, 23.567], [9.319, 6.326, 18.78], [4.196, 7.141, 18.007], [7.47, 1.872, 17.761], [6.045, 10.408, 13.885], [6.21, 0.911, 16.342], [9.9, 10.497, 14.208], [0.279, 4.514, 17.87], [0.447, 4.496, 23.564], [9.197, 7.262, 21.798], [8.952, 0.987, 16.411], [7.45, 6.94, 23.618], [9.218, 1.851, 18.916], [7.448, 3.13, 22.09], [2.197, 7.259, 21.804], [8.889, 9.301, 18.027], [3.946, 8.378, 22.094], [9.38, 3.901, 19.27], [7.447, 9.748, 23.566], [0.445, 9.745, 23.561], [3.688, 0.507, 19.413], [2.197, 2.009, 21.803], [6.002, 6.288, 18.974], [3.89, 3.285, 20.002], [3.945, 6.939, 23.622], [2.326, 2.202, 19.285], [9.198, 2.012, 21.803], [7.732, 9.118, 15.723], [0.996, 0.576, 19.242], [1.019, 3.966, 16.102], [3.946, 3.129, 22.092], [5.565, 4.338, 19.437], [7.683, 2.33, 14.322], [9.481, 10.385, 19.574], [2.196, 5.789, 23.196], [5.696, 4.544, 21.609], [3.946, 1.689, 23.618], [3.948, 9.747, 23.568], [2.195, 9.44, 19.5], [7.446, 1.69, 23.616], [9.194, 9.789, 21.608], [2.896, 4.188, 15.014], [5.657, 8.883, 15.544], [9.198, 4.539, 21.606], [0.447, 1.687, 23.622], [2.511, 2.846, 17.353], [7.775, 4.679, 15.725], [0.648, 3.171, 20.003], [9.196, 5.792, 23.19], [2.894, 8.902, 17.683], [0.448, 8.375, 22.09], [2.199, 4.538, 21.611], [9.396, 9.696, 16.049], [9.701, 3.712, 15.31], [1.698, 8.829, 14.158], [0.235, 8.967, 13.038], [5.829, 8.723, 17.777], [7.309, 8.586, 19.995], [7.621, 7.44, 18.368], [3.968, 10.016, 15.457], [1.251, 2.412, 14.478], [5.941, 3.858, 15.467], [4.277, 3.633, 16.539], [2.291, 9.403, 15.924], [0.353, 8.739, 19.955], [6.32, 7.708, 13.971], [7.853, 6.59, 11.571], [0.321, 8.308, 16.735], [1.184, 0.227, 16.245], [7.058, 0.613, 19.251], [6.533, 9.818, 11.168], [0.495, 6.599, 17.681], [4.148, 5.109, 17.851], [8.187, 3.771, 17.499], [7.973, 7.238, 13.371], [4.41, 7.404, 16.079], [8.214, 5.519, 13.956], [6.008, 1.523, 14.624], [0.804, 7.574, 11.896]]}, "run_times": ["melt and quench of 2 cells with the learned potential PET-MAD, 64 runs (171 atoms): 3,361 to 6,929 s each on 4 vCPUs (AMD EPYC, Intel Xeon).", "r²SCAN relaxation, 128 runs (171 atoms): 155 to 892 s each on 16 vCPUs (AMD EPYC, Intel Xeon).", "HSE06 single point, 4 runs (171 atoms): 633 to 824 s each on 16 vCPUs (AMD EPYC, Intel Xeon)."]}